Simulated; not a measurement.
{"formula": "CaMg14NiO16", "space_group": "Pmmm", "property": "magnetic ordering temperature, exchange couplings and magnons", "method": {"name": "r²SCAN linear response, with a classical Monte Carlo", "program": "The DFT code and UppASD 6.0.2"}, "notes": ["The spins are turned slightly, with all the electrons free to relax, and the energy is mapped on E = −Σ J e·e over pairs of unit vectors, so a positive J favours parallel spins.", "The magnons are from linear spin-wave theory without anisotropy.", "The response leaves out the U with which the crystal was relaxed.", "The Curie–Weiss temperature is much rougher than an ordering temperature, and can have the wrong sign where couplings compete.", "A coupling's neighbours are the number of such pairs that an atom of its first site has, on average.", "With the same couplings, quantum spins S would have mean-field and Curie–Weiss temperatures (S + 1)/S times as large as these classical ones.", "The remaining notes are on the crystal's structure and ground state.", "In our tests on oxides of divalent Mn or Ni, the gap in r²SCAN with a U was mostly too narrow, by up to 1.8 eV.", "r²SCAN+U can choose the wrong magnetic order, or give one to a crystal that really has none."], "caution": "Some of these results are doubtful; see the notes after them.", "values": {"neel_temperature_K": null, "mean_field_temperature_K": 235, "curie_weiss_temperature_K": -221, "model_keeps_the_order": true, "magnon_bandwidth_meV": 65, "fastest_magnon_speed_km_per_s": 42, "slowest_magnon_speed_km_per_s": 0.58, "mean_spins_with_what_they_induce_μB": {"Ni": 1.94}, "chief_couplings": [{"pair": "Ni–Ni", "distance_Å": 4.27, "neighbours": 2, "spins": "opposed", "J_meV": -29.2}, {"pair": "Ni–Ni", "distance_Å": 8.49, "neighbours": 2, "spins": "opposed", "J_meV": -0.39}, {"pair": "Ni–Ni", "distance_Å": 8.49, "neighbours": 2, "spins": "parallel", "J_meV": 0.0}, {"pair": "Ni–Ni", "distance_Å": 8.54, "neighbours": 2, "spins": "parallel", "J_meV": 1.0}]}, "structure": {"cell": {"a": 4.269, "b": 8.483, "c": 8.49}, "sites": [["Ca", "1a", 0, 0, 0], ["Mg", "1c", 0, 0, 0.5], ["Mg", "1g", 0, 0.5, 0.5], ["Mg", "2o", 0.5, 0.2567, 0], ["Mg", "2p", 0.5, 0.251, 0.5], ["Mg", "2s", 0.5, 0, 0.2556], ["Mg", "2t", 0.5, 0.5, 0.2494], ["Mg", "4u", 0, 0.2538, 0.2529], ["Ni", "1e", 0, 0.5, 0], ["O", "1b", 0.5, 0, 0], ["O", "1d", 0.5, 0, 0.5], ["O", "1f", 0.5, 0.5, 0], ["O", "1h", 0.5, 0.5, 0.5], ["O", "2m", 0, 0.2627, 0], ["O", "2n", 0, 0.2528, 0.5], ["O", "2q", 0, 0, 0.2637], ["O", "2r", 0, 0.5, 0.2537], ["O", "4v", 0.5, 0.2504, 0.2496]], "relaxed_in": "r²SCAN+U (U = 2.4 eV on Ni)", "starting_structure": "a calculated one from the Materials Project"}, "ground_state": {"method": "r²SCAN+U", "program": "dft", "energy_above_hull_meV_per_atom": 37, "magnetic_order": "antiferromagnetic"}, "notes_on_the_results": {"notes": ["In this calculation it is an insulator.", "All of one atom's couplings add up to: Ni +60.8 meV. In such a sum each counts as positive where it favours this order. The model fades them out between 7 and 14 Å, and each sum is of the faded ones, though the chief couplings are given whole. In the model, parallel spins lie 59 meV per spin above this order, with the structure held.", "In the model this order is stable against every small turn, so no spiral, canting or other order lies lower.", "In a classical Monte Carlo (UppASD) it orders at 27 K, against 235 K in mean field. Its couplings of over a twentieth of the strongest join the spins only into chains. The Monte Carlo's figure then rests on what little holds the order together, and on the shape of the sample that was simulated, so it isn't given as a value. Whether and where the real crystal orders would also depend on quantum fluctuations and on the anisotropy, which is left out.", "The response is on a k-mesh of 36 points, with a smearing of 0.05 eV.", "For Cr, Mn, Fe and Ni, r²SCAN's couplings are usually too strong (judging by Alaei et al., arXiv:2504.15764). Classical spins order too low, which partly hides that in the temperature."]}, "run_times": {"this_property": ["r²SCAN single point (64 atoms, 36 k-points, spin-polarised, light settings): 19 s on 16 vCPUs (AMD EPYC).", "r²SCAN single point with exchange couplings (64 atoms, 36 k-points, spin-polarised): 6.1 min on 16 vCPUs (Intel Xeon).", "UppASD, classical Heisenberg Monte Carlo temperature scan with the model's ground state and spin waves (2 spins and 38 couplings per cell, supercells of some thousands of spins): 1.8 min on 2 vCPUs (AMD EPYC).", "Together these used 1.8 vCPU-hours."]}}